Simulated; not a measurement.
{"formula": "Sn3As2S6", "space_group": "P-3", "property": "refractive index and optical absorption", "method": {"name": "r²SCAN+rVV10 by independent particles, moved to HSE06's gap, without excitons, local fields, phonons or spin–orbit coupling", "program": "dft", "known_error": "In our tests on 54 crystals with direct gaps over 1.2 eV, it missed the refractive index measured below the gap by 3% on average, while Abbe numbers were about a quarter too high, and absorption near the edge was often only half the measured."}, "notes": ["Local fields, which are strong in a molecule or a molecular ion, would lower the index most along its bonds, and can halve the birefringence."], "caution": "Some of these results are doubtful; see the notes after them.", "values": {"refractive_index_at_long_wavelengths": 3.34, "electronic_permittivity": 11.1, "refractive_index_at_589_nm": 3.78, "refractive_index_at_589_nm_by_polarisation": {"across c": 3.85, "along c": 3.65}, "birefringence_at_long_wavelengths": 0.099, "birefringence_at_589_nm": 0.191, "abbe_number": null, "onset_of_direct_absorption_at_1_per_μm_eV": 1.39, "onset_above_band_gap_eV": 0.6, "onset_of_direct_absorption_at_10_per_μm_eV": 1.88, "direct_absorption_at_589_nm_per_μm": 26, "efficiency_of_an_ideal_solar_cell_0.5_μm_thick_by_direct_absorption_percent": 15.3}, "structure": {"cell": {"a": 6.926, "c": 6.605}, "sites": [["Sn", "1a", 0, 0, 0], ["Sn", "2d", "1/3", "2/3", 0.4071], ["As", "2d", "1/3", "2/3", 0.9042], ["S", "6g", 0.0921, 0.3578, 0.7272]], "relaxed_in": "r²SCAN+rVV10", "starting_structure": "a calculated one from the Alexandria database"}, "ground_state": {"method": "r²SCAN+rVV10", "program": "dft", "energy_above_hull_meV_per_atom": 156, "magnetic_order": "none"}, "notes_on_the_results": {"notes": ["Every transition is moved up by 0.30 eV, which makes the least direct gap 1.32 eV, as in HSE06. The band gap in HSE06 is 0.79 eV, and without phonons nothing is absorbed between the two.", "The transition across r²SCAN+rVV10's least direct gap, at Γ, is allowed: its Kane energy 2|p|²/m is 1.11 eV, as a mean over polarisations (0.00 across c and 3.3 along c).", "Some polarisation reaches 1 per μm at 1.33 eV, and at 1.48 eV all of them do, a spread of 0.15 eV. By axis, it is first reached at 1.48 eV across c and 1.33 eV along c.", "Up to 8 eV, the mean ε₂, smoothed by 0.1 eV, has a peak of 15 at 4.1 eV.", "Light of 589 nm lies above the direct gap, so the index there is the real part of a complex one, which we haven't tested and which can change fast with the wavelength. The mean index doesn't rise from 656 nm to 486, where it is 4.23 and 3.80, so it has no Abbe number.", "Sunlight (AM1.5G) offers 55.0 mA/cm² above the band gap of 0.79 eV, of which a film 500 nm thick on a mirror, with no reflection at its front, absorbs 33.5 by direct transitions. With only the radiative loss of a perfect absorber with that gap, a film's efficiency would be 15.3%. With so indirect a gap a real film also absorbs with a phonon's help, as silicon does, and could be far more efficient.", "Spin–orbit coupling, which is left out, narrows the least direct gap by 0.05 eV, and may move the onsets by as much.", "The onsets share the error of HSE06's gap. In our tests on 27 semiconductors to which it gave under 1 eV, HSE06 missed the measured gap by 0.2 eV on average.", "The remaining notes are on the crystal's structure and ground state.", "In r²SCAN+rVV10, a gap as narrow as this crystal's is often half the real one, or less."]}, "run_times": {"this_property": ["HSE06 single point with band energies (11 atoms, 4×4×4 k-mesh, bands at 3 k-points): 26 s on 16 vCPUs (AMD EPYC).", "r²SCAN+rVV10 single point with independent-particle optics (11 atoms, 150 k-points, 105 bands, k·p interpolation between the k-points): 51 s on 4 vCPUs (AMD EPYC).", "r²SCAN+rVV10 single point with independent-particle optics (11 atoms, 150 k-points, 1 k-point for the optics, 17 empty bands): 24 s on 4 vCPUs (AMD EPYC).", "Together these used 12 vCPU-minutes."]}}